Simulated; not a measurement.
{"series": "CHCCHC* → CCHC* + CH*, on the clean faces of conductors", "what_changes": "the face", "about": "These values are gathered from the members' own records, and the series may have further members that aren't given here. A pair of members is compared in the methods that have both. The methods disagree on it if two put it in opposite orders, each by more than any stated margin, and it's otherwise too close to tell if one is within that margin. Signs are counted likewise. A percentage is null where the mean size is within the margin. Agreement between methods doesn't show that they're right.", "quantities": [{"quantity": "the reaction's energy, in eV", "methods_and_checks": ["Plane-wave PAW DFT. rev-vdW-DF2 made the structures and vibrations, from starts that learned potentials proposed, and r²SCAN+rVV10, optB88-vdW and RPBE are single points on those structures. optB88-vdW is close kin to rev-vdW-DF2, so their agreement shows little, and RPBE has no dispersion, so it binds large fragments too weakly. A star marks what is adsorbed. Each fragment is alone in its cell on a clean face, where a film that grows is crowded and rough. Energies are electronic, with no zero-point energy unless they say so. Against 9 binding energies of H, O and small molecules on Ru, Rh and Ir, derived from measurements, the mean absolute error was 0.33 eV (29% of the mean size) in rev-vdW-DF2, 0.49 (43%) in r²SCAN+rVV10, 0.33 (29%) in optB88-vdW and 0.29 (25%) in RPBE. In rev-vdW-DF2, all of them were too strong. RPBE's error is mostly that of NH₃ and two alkanes, which it binds too weakly or not at all. In rev-vdW-DF2, 7 differences between them of over 0.2 eV (0.61 on average) were 25% off, and 100% had the right sign. So rev-vdW-DF2 missed our pass mark (0.2 eV and 25%, with differences under 50% off and 85% right in sign). Trends between faces are barely tested. No measured case had a halogen, a precursor or a large ligand, or was on Mo or a compound."], "members": [{"member": "Ir(111)", "rev-vdW-DF2": -0.05, "r²SCAN+rVV10": -0.08, "optB88-vdW": -0.01, "RPBE": -0.05}, {"member": "Ni(111)", "rev-vdW-DF2": 0.42, "r²SCAN+rVV10": 0.58, "optB88-vdW": 0.39, "RPBE": 0.42}, {"member": "Rh(111)", "rev-vdW-DF2": 0.07, "r²SCAN+rVV10": 0.02, "optB88-vdW": 0.11, "RPBE": 0.08}], "agreement": {"margin": 0.05, "all methods but RPBE": {"on_each_member's_sign": {"agree": 1, "disagree": 0, "too_close_to_tell": 2}, "on_each_pair's_order": {"agree": 3, "disagree": 0}}, "all methods": {"on_each_member's_sign": {"agree": 1, "disagree": 0, "too_close_to_tell": 2}, "on_each_pair's_order": {"agree": 3, "disagree": 0}}, "r²SCAN+rVV10 against rev-vdW-DF2": {"on_each_member's_sign": {"agree": 1, "disagree": 0, "too_close_to_tell": 2}, "on_each_pair's_order": {"agree": 3, "disagree": 0}, "mean_difference": 0.0267, "mean_absolute_difference_as_percent_of_the_mean_size": 44.4, "mean_absolute_difference_in_changes_between_members_as_percent_of_their_mean_size": 44.7}, "optB88-vdW against rev-vdW-DF2": {"on_each_member's_sign": {"agree": 2, "disagree": 0, "too_close_to_tell": 1}, "on_each_pair's_order": {"agree": 3, "disagree": 0}, "mean_difference": 0.0167, "mean_absolute_difference_as_percent_of_the_mean_size": 20.4, "mean_absolute_difference_in_changes_between_members_as_percent_of_their_mean_size": 14.9}, "RPBE against rev-vdW-DF2": {"on_each_member's_sign": {"agree": 2, "disagree": 0, "too_close_to_tell": 1}, "on_each_pair's_order": {"agree": 3, "disagree": 0}, "mean_difference": 0.00333, "mean_absolute_difference_as_percent_of_the_mean_size": 1.9, "mean_absolute_difference_in_changes_between_members_as_percent_of_their_mean_size": 2.1}}}, {"quantity": "the barrier, as the rise from the reactants to the highest of them, the top and the products, in eV", "methods_and_checks": ["Plane-wave PAW DFT. rev-vdW-DF2 made the structures and vibrations, from starts that learned potentials proposed, and r²SCAN+rVV10, optB88-vdW and RPBE are single points on those structures. optB88-vdW is close kin to rev-vdW-DF2, so their agreement shows little, and RPBE has no dispersion, so it binds large fragments too weakly. A star marks what is adsorbed. Each fragment is alone in its cell on a clean face, where a film that grows is crowded and rough. Energies are electronic, with no zero-point energy unless they say so. Against 15 barriers of small molecules on Ru, Rh, Ir and NiAl, derived from measurements (three are those of functionals that match molecular beams, one of them RPBE), the mean absolute error was 0.41 eV (46% of the mean size) in rev-vdW-DF2, 0.50 (55%) in r²SCAN+rVV10, 0.35 (39%) in optB88-vdW and 0.16 (18%) in RPBE. On average rev-vdW-DF2 put the 7 from the gas 0.56 eV (77%) too low, the 5 splittings on the surface 0.29 eV (31%) too low and the 3 recombinations 0.28 eV (22%) too high. In rev-vdW-DF2, 29 differences between them of over 0.2 eV (0.87 on average) were 58% off, and 86% had the right sign. So rev-vdW-DF2 missed our pass mark (0.2 eV and 25%, with differences under 50% off and 85% right in sign). RPBE met it. Trends between faces are barely tested. No measured case had a halogen, a precursor or a large ligand, or was on Mo or a silicide."], "members": [{"member": "Ir(111)", "note": "The C–C distance is already 2.21 Å in the minimum before this saddle, which is past what counts as a bond. ", "rev-vdW-DF2": 1.3, "r²SCAN+rVV10": 1.34, "optB88-vdW": 1.29, "RPBE": 1.27}, {"member": "Ni(111)", "rev-vdW-DF2": 1.27, "r²SCAN+rVV10": 1.41, "optB88-vdW": 1.27, "RPBE": 1.29}, {"member": "Rh(111)", "note": "The C–C distance is already 2.17 Å in the minimum before this saddle, which is past what counts as a bond. ", "rev-vdW-DF2": 1.31, "r²SCAN+rVV10": 1.33, "optB88-vdW": 1.32, "RPBE": 1.28}], "agreement": {"margin": 0.05, "all methods but RPBE": {"on_each_member's_sign": {"agree": 3, "disagree": 0}, "on_each_pair's_order": {"agree": 0, "disagree": 0, "too_close_to_tell": 3}}, "all methods": {"on_each_member's_sign": {"agree": 3, "disagree": 0}, "on_each_pair's_order": {"agree": 0, "disagree": 0, "too_close_to_tell": 3}}, "r²SCAN+rVV10 against rev-vdW-DF2": {"on_each_member's_sign": {"agree": 3, "disagree": 0}, "on_each_pair's_order": {"agree": 0, "disagree": 0, "too_close_to_tell": 3}, "mean_difference": 0.0667, "mean_absolute_difference_as_percent_of_the_mean_size": 5.2, "mean_absolute_difference_in_changes_between_members_as_percent_of_their_mean_size": null}, "optB88-vdW against rev-vdW-DF2": {"on_each_member's_sign": {"agree": 3, "disagree": 0}, "on_each_pair's_order": {"agree": 0, "disagree": 0, "too_close_to_tell": 3}, "mean_difference": 0.0, "mean_absolute_difference_as_percent_of_the_mean_size": 0.5, "mean_absolute_difference_in_changes_between_members_as_percent_of_their_mean_size": null}, "RPBE against rev-vdW-DF2": {"on_each_member's_sign": {"agree": 3, "disagree": 0}, "on_each_pair's_order": {"agree": 0, "disagree": 0, "too_close_to_tell": 3}, "mean_difference": -0.0133, "mean_absolute_difference_as_percent_of_the_mean_size": 2.1, "mean_absolute_difference_in_changes_between_members_as_percent_of_their_mean_size": null}}}]}